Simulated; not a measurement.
{"formula": "MgFe4Rh5", "space_group": "P4/mmm", "property": "relaxed structure and formation energy", "method": {"name": "r²SCAN", "program": "dft", "known_error": "On magnetic metals in our tests, it missed measured formation enthalpies by 0.08 eV per atom and volumes by 2% on average. Its competing phases and elements may have used any of our builds. Put on one zero, their energies agreed within 0.13 meV per atom in nine of ten, but about one magnetic run in fifty ended in another state."}, "notes": ["A learned potential took the relaxation's first steps, and DFT finished it. No distortion of lower symmetry was looked for, except any that an order of spins or orbitals brings, so the crystal may be unstable against one.", "The hull is built from a list of measured and predicted phases of these elements, in the same method. Most of those were relaxed by a learned potential and then loosely by DFT, which in a few left the potential's cell as it was.", "In our tests the cohesive energies of 22 transition metals missed by 0.4 eV per atom on average, and a compound carries its elements' errors in proportion.", "The states at the Fermi level are averaged over about 0.1 eV.", "A label such as Fe1 counts that element's sites, in the structure's order.", "The formation energy is relative to hcp Mg, ferromagnetic bcc Fe and fcc Rh.", "Our list of phases has no other structure of this formula, so none was compared.", "r²SCAN puts the magnetic metals Cr, Fe and Co too low in energy beside many of their compounds, so one that has been made can seem unstable, most of all where that element is among its competing phases. In our tests, the formation energies of CoSb, Co₂P, Zr₂Co, HfCo₂, FeGe, FeSi and Cr₃Si lay about 0.1 to 0.2 eV per atom above measured ones, but those of Pt's alloys with Cr or Fe (CrPt₃, FePt, FePt₃ and Fe₃Pt) lay about as far below.", "The calculation leaves out spin–orbit coupling, which is strong on Rh, and can change or remove the moments, and with them the order and any gap.", "r²SCAN can give a metal moments that are too large, or that the real one lacks, and can choose the wrong order."], "values": {"formation_energy_eV_per_atom": -0.318, "energy_above_hull_meV_per_atom": 5, "cohesive_energy_eV_per_atom": 5.08, "band_gap_eV": 0.0, "states_at_fermi_level_per_eV_per_atom": 0.44, "unenhanced_sommerfeld_coefficient_mJ_per_K2_per_mol_of_atoms": 1.03, "density_g_per_cm3": 9.24, "volume_Å3_per_atom": 13.7, "magnetic_order": "ferromagnetic", "kind_of_order_is_decided_in_this_method": true, "net_moment_μB_per_formula_unit": 18.08, "dimensions_of_bonding": 3, "is_polar": false, "nearest_neighbours_Å": {"Fe–Rh": 2.54, "Mg–Rh": 2.71}, "neighbours": {"Mg": "8 Rh at 2.71 Å, 4 Mg at 3.01 Å and 2 Fe at 3.06 Å", "Fe1": "8 Rh (4 at 2.54 and 4 at 2.63 Å), 5 Fe (4 at 3.01 and 1 at 3.02 Å) and 1 Mg at 3.06 Å", "Fe2": "8 Rh (4 at 2.59 and 4 at 2.60 Å) and 6 Fe (1 at 3.00, 4 at 3.01 and 1 at 3.02 Å)", "Rh1": "8 Fe at 2.60 Å and 6 Rh (2 at 2.97 and 4 at 3.01 Å)", "Rh2": "4 Fe at 2.54 Å, 4 Mg at 2.71 Å and 5 Rh (1 at 2.93 and 4 at 3.01 Å)", "Rh3": "8 Fe (4 at 2.59 and 4 at 2.63 Å) and 6 Rh (1 at 2.93, 1 at 2.97 and 4 at 3.01 Å)"}, "lowest_mixture_of_other_formulas": [{"formula": "MgFe3Rh4", "space_group": "R-3m", "share_of_atoms": 0.8, "formation_energy_eV_per_atom": -0.345, "structure_is_by_analogy": true}, {"formula": "FeRh", "space_group": "Pm-3m", "share_of_atoms": 0.2, "formation_energy_eV_per_atom": -0.235, "structure_is_from": "the Materials Project"}], "energy_above_that_mixture_meV_per_atom": 5}, "structure": {"cell": {"a": 3.007, "c": 15.155}, "sites": [["Mg", "1a", 0, 0, 0], ["Fe", "2g", 0, 0, 0.202], ["Fe", "2g", 0, 0, 0.4011], ["Rh", "1d", 0.5, 0.5, 0.5], ["Rh", "2h", 0.5, 0.5, 0.1107], ["Rh", "2h", 0.5, 0.5, 0.3038]], "relaxed_in": "r²SCAN", "before_relaxation": {"source": "a calculated one from the Alexandria database", "space_group": "P4/mmm", "cell": {"a": 3.059, "c": 14.845}, "sites": [["Mg", "1a", 0, 0, 0], ["Fe", "2g", 0, 0, 0.2059], ["Fe", "2g", 0, 0, 0.3996], ["Rh", "1d", 0.5, 0.5, 0.5], ["Rh", "2h", 0.5, 0.5, 0.1106], ["Rh", "2h", 0.5, 0.5, 0.3047]]}}, "notes_on_the_results": {"notes": ["The relaxed crystal is itself among the listed phases, one from Alexandria."]}, "run_times": {"relaxation_and_ground_state": ["The learned potential PET-OMat, first guess at the structure, which DFT may not use (10 atoms): 10 s on 4 vCPUs (AMD EPYC).", "r²SCAN single point, 10 runs (10 atoms): from 11 s (324 k-points, light settings) to 24 s (324 k-points, spin-polarised, light settings) on 4 vCPUs (AMD EPYC), summing to 3.0 min.", "r²SCAN single point, 24 runs (spin-polarised): from 11 s (20 atoms, 162 k-points, light settings) to 78 s (40 atoms, 128 k-points, light settings) on 16 vCPUs (AMD EPYC), summing to 8.0 min.", "r²SCAN relaxation, 4 runs (spin-polarised): from 16 s (10 atoms, 288 k-points, 5 steps) to 40 s (20 atoms, 324 k-points, 4 steps) on 16 vCPUs (AMD EPYC), summing to 2.1 min.", "r²SCAN single point with band energies (10 atoms, 676 k-points, bands at 169 k-points, spin-polarised): 22 s on 16 vCPUs (AMD EPYC).", "Together these used 3.0 vCPU-hours."]}}